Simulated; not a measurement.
{"formula": "Rb3ScTh2Te6", "space_group": "C2/m", "property": "electric field gradients and quadrupole couplings", "method": {"name": "r²SCAN+rVV10", "program": "dft", "known_error": "In our tests on 74 crystals, 83 quadrupole couplings of various elements lay typically 10% from the measured ones, and within 25% four times in five, though small ones can be far off."}, "notes": ["The gradients are for atoms at rest. Vzz is the tensor's principal value of largest size. A coupling is the size of eQVzz/h, for the isotope's tabulated quadrupole moment Q (Stone, IAEA, INDC(NDS)-0833, 2021). A site's number counts its element's sites in the structure's order.", "Spin–orbit coupling is left out, which can move the gradients at and beside Th and Te. In our tests it moved some heavy elements' by next to nothing, and Bi's in Bi₂Se₃ by over half.", "We haven't compared a gradient at Th with measurement, so the known error doesn't cover it."], "values": {"sites": {"Rb1": {"Vzz_1e21_V_per_m2": -3.93, "asymmetry": 0.04, "isotope": "87Rb", "quadrupole_coupling_size_MHz": 12.7, "highest_NQR_line_MHz": 6.35}, "Rb2": {"Vzz_1e21_V_per_m2": -3.82, "asymmetry": 0.03, "isotope": "87Rb", "quadrupole_coupling_size_MHz": 12.3, "highest_NQR_line_MHz": 6.16}, "Sc": {"Vzz_1e21_V_per_m2": -0.87, "asymmetry": 0.02, "Vzz_axis": "at 52° to its shortest bond (to Te)", "isotope": "45Sc", "quadrupole_coupling_size_MHz": 4.62, "highest_NQR_line_MHz": 0.99}, "Th": {"Vzz_1e21_V_per_m2": 1.43, "asymmetry": 0.02, "isotope": "229Th", "quadrupole_coupling_size_MHz": 108, "highest_NQR_line_MHz": 32.2}, "Te1": {"Vzz_1e21_V_per_m2": 5.41, "asymmetry": 0.19}, "Te2": {"Vzz_1e21_V_per_m2": 5.09, "asymmetry": 0.13}}}, "structure": {"cell": {"a": 7.681, "b": 13.307, "c": 8.938, "beta": 106.7}, "sites": [["Rb", "2a", 0, 0, 0], ["Rb", "4g", 0, 0.3275, 0], ["Sc", "2d", 0, 0.5, 0.5], ["Th", "4h", 0, 0.1657, 0.5], ["Te", "4i", 0.2521, 0, 0.7084], ["Te", "8j", 0.2271, 0.3409, 0.7054]], "relaxed_in": "r²SCAN+rVV10", "starting_structure": "a calculated one from the Alexandria database"}, "ground_state": {"method": "r²SCAN+rVV10", "program": "dft", "energy_above_hull_meV_per_atom": 32, "magnetic_order": "none"}, "notes_on_the_results": {"notes": ["At Rb1, Rb2, Th, Te1 and Te2, a coarser mesh of k-points may change the gradient by up to a quarter, or by 0.04 × 10²¹ V/m² where it is small."]}, "run_times": {"this_property": ["r²SCAN+rVV10 single point with electric field gradients, 2 runs (12 atoms): 25 s (245 k-points) and 37 s (480 k-points) on 16 vCPUs (Intel Xeon)."]}}